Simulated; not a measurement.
{"series": "A molecule breaks one of a surface atom's bonds (the proton's relay: none; the surface: amorphous Si₂N₂O with 1.7 NH₂, 3.4 OH and 3.4 NH per nm²; the site: 1; the bond: to *O (a back bond); the atom's end groups: F₂; the atom's bonds to the solid: 2; the earlier steps: 1 × HF)", "what_changes": "the etchant", "about": "These values are gathered from the members' own records, and the series may have further members that aren't given here. A pair of members is compared in the methods that have both. The methods disagree on it if two put it in opposite orders, each by more than any stated margin, and it's otherwise too close to tell if one is within that margin. Signs are counted likewise. A percentage is null where the mean size is within the margin. Agreement between methods doesn't show that they're right.", "quantities": [{"quantity": "the barrier from the lowest earlier minimum on the surface to the saddle, in eV", "methods_and_checks": ["Plane-wave PAW DFT on slabs in VASP 6.6.1, with no zero-point terms. A learned potential proposed the structures, r²SCAN+rVV10 converged them, and any other method is a single point on those. Where 17 saddles from the same search were set against experiments, mostly for small molecules on silicon and metals, r²SCAN+rVV10's energy from the gas was off by 0.38 eV on average (70% of their mean size), and too low in 16. Against seven measured activation energies of eliminations from silanes, halodisilanes and germanes in the gas, r²SCAN+rVV10 with zero-point terms was off by 0.18 eV on average (8%), and missed our mark on the changes between like reactions (0.28 eV off, or about 100% of their mean size). On those molecules ωB97M-V (7%) and CCSD(T) (5%) met our marks. The highest step of one atom's removal didn't predict the measured activation energies of eight whole etches of Si and SiO₂, and missed our mark. Three of those, all by halogens or their atoms, had a stage for which no path to a stable product was found, and the other five were off by 0.8 eV on average (about 80%). These checks, and any counts of repeated searches, are from calculations in our DFT code, another code. The quickest 26 of 28 steps that were searched afresh in both codes had the same sort of outcome, though in one a search found only a part of the path. Their r²SCAN+rVV10 barriers and other energies differed by a mean 0.018 eV (under 2%), and by at most 0.05 eV but for two reaction energies (0.13 and 0.28 eV), whose searches probably found different products. The other 2 weren't compared. RPBE has no dispersion term, so can put a state that dispersion binds, as it does a large adsorbed molecule, far too high. The methods' agreement is therefore also counted without it."], "members": [{"member": "HCl", "note": "Its own record lists a doubt. In its adsorbed complex a proton is shared or has passed to a base. Its path starts after some of the surface's atoms have changed their bonds, whose barrier wasn't calculated. ", "r²SCAN+rVV10": 1.97, "HSE06-D3(BJ)": 2.01, "rev-vdW-DF2": 1.79, "RPBE": 2.16}, {"member": "HF", "note": "Its own record lists a doubt.", "r²SCAN+rVV10": 1.93, "HSE06-D3(BJ)": 2.0, "rev-vdW-DF2": 1.83, "RPBE": 2.09}, {"member": "H₂O", "note": "Its own record lists a doubt.", "r²SCAN+rVV10": 1.76, "HSE06-D3(BJ)": 1.88, "rev-vdW-DF2": 1.7, "RPBE": 1.99}], "agreement": {"margin": 0.03, "all methods but RPBE": {"on_each_member's_sign": {"agree": 3, "disagree": 0}, "on_each_pair's_order": {"agree": 2, "disagree": 1}}, "all methods": {"on_each_member's_sign": {"agree": 3, "disagree": 0}, "on_each_pair's_order": {"agree": 2, "disagree": 1}}, "HSE06-D3(BJ) against r²SCAN+rVV10": {"on_each_member's_sign": {"agree": 3, "disagree": 0}, "on_each_pair's_order": {"agree": 2, "disagree": 0, "too_close_to_tell": 1}, "mean_difference": 0.0767, "mean_absolute_difference_as_percent_of_the_mean_size": 4.1, "mean_absolute_difference_in_changes_between_members_as_percent_of_their_mean_size": 38.1}, "rev-vdW-DF2 against r²SCAN+rVV10": {"on_each_member's_sign": {"agree": 3, "disagree": 0}, "on_each_pair's_order": {"agree": 2, "disagree": 1}, "mean_difference": -0.113, "mean_absolute_difference_as_percent_of_the_mean_size": 6.0, "mean_absolute_difference_in_changes_between_members_as_percent_of_their_mean_size": 57.1}, "RPBE against r²SCAN+rVV10": {"on_each_member's_sign": {"agree": 3, "disagree": 0}, "on_each_pair's_order": {"agree": 3, "disagree": 0}, "mean_difference": 0.193, "mean_absolute_difference_as_percent_of_the_mean_size": 10.2, "mean_absolute_difference_in_changes_between_members_as_percent_of_their_mean_size": 33.3}}}, {"quantity": "the largest rise on the whole way from the reactants to the products, any desorption included, in eV", "methods_and_checks": ["Plane-wave PAW DFT on slabs in VASP 6.6.1, with no zero-point terms. A learned potential proposed the structures, r²SCAN+rVV10 converged them, and any other method is a single point on those. Where 17 saddles from the same search were set against experiments, mostly for small molecules on silicon and metals, r²SCAN+rVV10's energy from the gas was off by 0.38 eV on average (70% of their mean size), and too low in 16. Against seven measured activation energies of eliminations from silanes, halodisilanes and germanes in the gas, r²SCAN+rVV10 with zero-point terms was off by 0.18 eV on average (8%), and missed our mark on the changes between like reactions (0.28 eV off, or about 100% of their mean size). On those molecules ωB97M-V (7%) and CCSD(T) (5%) met our marks. The highest step of one atom's removal didn't predict the measured activation energies of eight whole etches of Si and SiO₂, and missed our mark. Three of those, all by halogens or their atoms, had a stage for which no path to a stable product was found, and the other five were off by 0.8 eV on average (about 80%). These checks, and any counts of repeated searches, are from calculations in our DFT code, another code. The quickest 26 of 28 steps that were searched afresh in both codes had the same sort of outcome, though in one a search found only a part of the path. Their r²SCAN+rVV10 barriers and other energies differed by a mean 0.018 eV (under 2%), and by at most 0.05 eV but for two reaction energies (0.13 and 0.28 eV), whose searches probably found different products. The other 2 weren't compared. RPBE has no dispersion term, so can put a state that dispersion binds, as it does a large adsorbed molecule, far too high. The methods' agreement is therefore also counted without it."], "members": [{"member": "HCl", "note": "Its own record lists a doubt. In its adsorbed complex a proton is shared or has passed to a base. Its path starts after some of the surface's atoms have changed their bonds, whose barrier wasn't calculated. ", "r²SCAN+rVV10": 1.97, "HSE06-D3(BJ)": 2.01, "rev-vdW-DF2": 1.79, "RPBE": 2.16}, {"member": "HF", "note": "Its own record lists a doubt.", "r²SCAN+rVV10": 1.93, "HSE06-D3(BJ)": 2.0, "rev-vdW-DF2": 1.83, "RPBE": 2.09}, {"member": "H₂O", "note": "Its own record lists a doubt.", "r²SCAN+rVV10": 1.76, "HSE06-D3(BJ)": 1.88, "rev-vdW-DF2": 1.7, "RPBE": 1.99}], "agreement": {"margin": 0.03, "all methods but RPBE": {"on_each_member's_sign": {"agree": 3, "disagree": 0}, "on_each_pair's_order": {"agree": 2, "disagree": 1}}, "all methods": {"on_each_member's_sign": {"agree": 3, "disagree": 0}, "on_each_pair's_order": {"agree": 2, "disagree": 1}}, "HSE06-D3(BJ) against r²SCAN+rVV10": {"on_each_member's_sign": {"agree": 3, "disagree": 0}, "on_each_pair's_order": {"agree": 2, "disagree": 0, "too_close_to_tell": 1}, "mean_difference": 0.0767, "mean_absolute_difference_as_percent_of_the_mean_size": 4.1, "mean_absolute_difference_in_changes_between_members_as_percent_of_their_mean_size": 38.1}, "rev-vdW-DF2 against r²SCAN+rVV10": {"on_each_member's_sign": {"agree": 3, "disagree": 0}, "on_each_pair's_order": {"agree": 2, "disagree": 1}, "mean_difference": -0.113, "mean_absolute_difference_as_percent_of_the_mean_size": 6.0, "mean_absolute_difference_in_changes_between_members_as_percent_of_their_mean_size": 57.1}, "RPBE against r²SCAN+rVV10": {"on_each_member's_sign": {"agree": 3, "disagree": 0}, "on_each_pair's_order": {"agree": 3, "disagree": 0}, "mean_difference": 0.193, "mean_absolute_difference_as_percent_of_the_mean_size": 10.2, "mean_absolute_difference_in_changes_between_members_as_percent_of_their_mean_size": 33.3}}}, {"quantity": "the saddle's energy from the gas, in eV", "methods_and_checks": ["Plane-wave PAW DFT on slabs in VASP 6.6.1, with no zero-point terms. A learned potential proposed the structures, r²SCAN+rVV10 converged them, and any other method is a single point on those. Where 17 saddles from the same search were set against experiments, mostly for small molecules on silicon and metals, r²SCAN+rVV10's energy from the gas was off by 0.38 eV on average (70% of their mean size), and too low in 16. Against seven measured activation energies of eliminations from silanes, halodisilanes and germanes in the gas, r²SCAN+rVV10 with zero-point terms was off by 0.18 eV on average (8%), and missed our mark on the changes between like reactions (0.28 eV off, or about 100% of their mean size). On those molecules ωB97M-V (7%) and CCSD(T) (5%) met our marks. The highest step of one atom's removal didn't predict the measured activation energies of eight whole etches of Si and SiO₂, and missed our mark. Three of those, all by halogens or their atoms, had a stage for which no path to a stable product was found, and the other five were off by 0.8 eV on average (about 80%). These checks, and any counts of repeated searches, are from calculations in our DFT code, another code. The quickest 26 of 28 steps that were searched afresh in both codes had the same sort of outcome, though in one a search found only a part of the path. Their r²SCAN+rVV10 barriers and other energies differed by a mean 0.018 eV (under 2%), and by at most 0.05 eV but for two reaction energies (0.13 and 0.28 eV), whose searches probably found different products. The other 2 weren't compared. RPBE has no dispersion term, so can put a state that dispersion binds, as it does a large adsorbed molecule, far too high. The methods' agreement is therefore also counted without it."], "members": [{"member": "HCl", "note": "Its own record lists a doubt. In its adsorbed complex a proton is shared or has passed to a base. Its path starts after some of the surface's atoms have changed their bonds, whose barrier wasn't calculated. ", "r²SCAN+rVV10": 1.02, "HSE06-D3(BJ)": 1.07, "rev-vdW-DF2": 0.91, "RPBE": 1.74}, {"member": "HF", "note": "Its own record lists a doubt.", "r²SCAN+rVV10": 0.9, "HSE06-D3(BJ)": 1.04, "rev-vdW-DF2": 0.84, "RPBE": 1.41}, {"member": "H₂O", "note": "Its own record lists a doubt.", "r²SCAN+rVV10": 1.08, "HSE06-D3(BJ)": 1.22, "rev-vdW-DF2": 1.05, "RPBE": 1.74}], "agreement": {"margin": 0.03, "all methods but RPBE": {"on_each_member's_sign": {"agree": 3, "disagree": 0}, "on_each_pair's_order": {"agree": 2, "disagree": 0, "too_close_to_tell": 1}}, "all methods": {"on_each_member's_sign": {"agree": 3, "disagree": 0}, "on_each_pair's_order": {"agree": 1, "disagree": 0, "too_close_to_tell": 2}}, "HSE06-D3(BJ) against r²SCAN+rVV10": {"on_each_member's_sign": {"agree": 3, "disagree": 0}, "on_each_pair's_order": {"agree": 2, "disagree": 0, "too_close_to_tell": 1}, "mean_difference": 0.11, "mean_absolute_difference_as_percent_of_the_mean_size": 11.0, "mean_absolute_difference_in_changes_between_members_as_percent_of_their_mean_size": 50.0}, "rev-vdW-DF2 against r²SCAN+rVV10": {"on_each_member's_sign": {"agree": 3, "disagree": 0}, "on_each_pair's_order": {"agree": 3, "disagree": 0}, "mean_difference": -0.0667, "mean_absolute_difference_as_percent_of_the_mean_size": 6.7, "mean_absolute_difference_in_changes_between_members_as_percent_of_their_mean_size": 44.4}, "RPBE against r²SCAN+rVV10": {"on_each_member's_sign": {"agree": 3, "disagree": 0}, "on_each_pair's_order": {"agree": 2, "disagree": 0, "too_close_to_tell": 1}, "mean_difference": 0.63, "mean_absolute_difference_as_percent_of_the_mean_size": 63.0, "mean_absolute_difference_in_changes_between_members_as_percent_of_their_mean_size": 116.7}}}, {"quantity": "the adsorption energy, in eV", "methods_and_checks": ["Plane-wave PAW DFT on slabs in VASP 6.6.1, with no zero-point terms. A learned potential proposed the structures, r²SCAN+rVV10 converged them, and any other method is a single point on those. Where 17 saddles from the same search were set against experiments, mostly for small molecules on silicon and metals, r²SCAN+rVV10's energy from the gas was off by 0.38 eV on average (70% of their mean size), and too low in 16. Against seven measured activation energies of eliminations from silanes, halodisilanes and germanes in the gas, r²SCAN+rVV10 with zero-point terms was off by 0.18 eV on average (8%), and missed our mark on the changes between like reactions (0.28 eV off, or about 100% of their mean size). On those molecules ωB97M-V (7%) and CCSD(T) (5%) met our marks. The highest step of one atom's removal didn't predict the measured activation energies of eight whole etches of Si and SiO₂, and missed our mark. Three of those, all by halogens or their atoms, had a stage for which no path to a stable product was found, and the other five were off by 0.8 eV on average (about 80%). These checks, and any counts of repeated searches, are from calculations in our DFT code, another code. The quickest 26 of 28 steps that were searched afresh in both codes had the same sort of outcome, though in one a search found only a part of the path. Their r²SCAN+rVV10 barriers and other energies differed by a mean 0.018 eV (under 2%), and by at most 0.05 eV but for two reaction energies (0.13 and 0.28 eV), whose searches probably found different products. The other 2 weren't compared. RPBE has no dispersion term, so can put a state that dispersion binds, as it does a large adsorbed molecule, far too high. The methods' agreement is therefore also counted without it."], "members": [{"member": "HCl", "note": "Its own record lists a doubt. In its adsorbed complex a proton is shared or has passed to a base. Its path starts after some of the surface's atoms have changed their bonds, whose barrier wasn't calculated.", "r²SCAN+rVV10": -0.95, "HSE06-D3(BJ)": -0.94, "rev-vdW-DF2": -0.89, "RPBE": -0.41}, {"member": "HF", "note": "Its own record lists a doubt.", "r²SCAN+rVV10": -1.03, "HSE06-D3(BJ)": -0.96, "rev-vdW-DF2": -0.99, "RPBE": -0.67}, {"member": "H₂O", "note": "Its own record lists a doubt.", "r²SCAN+rVV10": -0.69, "HSE06-D3(BJ)": -0.66, "rev-vdW-DF2": -0.64, "RPBE": -0.25}], "agreement": {"margin": 0.03, "all methods but RPBE": {"on_each_member's_sign": {"agree": 3, "disagree": 0}, "on_each_pair's_order": {"agree": 2, "disagree": 0, "too_close_to_tell": 1}}, "all methods": {"on_each_member's_sign": {"agree": 3, "disagree": 0}, "on_each_pair's_order": {"agree": 2, "disagree": 0, "too_close_to_tell": 1}}, "HSE06-D3(BJ) against r²SCAN+rVV10": {"on_each_member's_sign": {"agree": 3, "disagree": 0}, "on_each_pair's_order": {"agree": 2, "disagree": 0, "too_close_to_tell": 1}, "mean_difference": 0.0367, "mean_absolute_difference_as_percent_of_the_mean_size": 4.1, "mean_absolute_difference_in_changes_between_members_as_percent_of_their_mean_size": 17.6}, "rev-vdW-DF2 against r²SCAN+rVV10": {"on_each_member's_sign": {"agree": 3, "disagree": 0}, "on_each_pair's_order": {"agree": 3, "disagree": 0}, "mean_difference": 0.05, "mean_absolute_difference_as_percent_of_the_mean_size": 5.6, "mean_absolute_difference_in_changes_between_members_as_percent_of_their_mean_size": 5.9}, "RPBE against r²SCAN+rVV10": {"on_each_member's_sign": {"agree": 3, "disagree": 0}, "on_each_pair's_order": {"agree": 3, "disagree": 0}, "mean_difference": 0.447, "mean_absolute_difference_as_percent_of_the_mean_size": 50.2, "mean_absolute_difference_in_changes_between_members_as_percent_of_their_mean_size": 52.9}}}, {"quantity": "the reaction energy, in eV", "methods_and_checks": ["Plane-wave PAW DFT on slabs in VASP 6.6.1, with no zero-point terms. A learned potential proposed the structures, r²SCAN+rVV10 converged them, and any other method is a single point on those. Where 17 saddles from the same search were set against experiments, mostly for small molecules on silicon and metals, r²SCAN+rVV10's energy from the gas was off by 0.38 eV on average (70% of their mean size), and too low in 16. Against seven measured activation energies of eliminations from silanes, halodisilanes and germanes in the gas, r²SCAN+rVV10 with zero-point terms was off by 0.18 eV on average (8%), and missed our mark on the changes between like reactions (0.28 eV off, or about 100% of their mean size). On those molecules ωB97M-V (7%) and CCSD(T) (5%) met our marks. The highest step of one atom's removal didn't predict the measured activation energies of eight whole etches of Si and SiO₂, and missed our mark. Three of those, all by halogens or their atoms, had a stage for which no path to a stable product was found, and the other five were off by 0.8 eV on average (about 80%). These checks, and any counts of repeated searches, are from calculations in our DFT code, another code. The quickest 26 of 28 steps that were searched afresh in both codes had the same sort of outcome, though in one a search found only a part of the path. Their r²SCAN+rVV10 barriers and other energies differed by a mean 0.018 eV (under 2%), and by at most 0.05 eV but for two reaction energies (0.13 and 0.28 eV), whose searches probably found different products. The other 2 weren't compared. RPBE has no dispersion term, so can put a state that dispersion binds, as it does a large adsorbed molecule, far too high. The methods' agreement is therefore also counted without it."], "members": [{"member": "HCl", "note": "Its own record lists a doubt. In its adsorbed complex a proton is shared or has passed to a base. Its path starts after some of the surface's atoms have changed their bonds, whose barrier wasn't calculated. It's to the lowest product found. The path's own is +0.11 eV in r²SCAN+rVV10.", "r²SCAN+rVV10": -0.23, "HSE06-D3(BJ)": -0.26, "rev-vdW-DF2": -0.28, "RPBE": -0.29}, {"member": "HF", "note": "Its own record lists a doubt. It's to the lowest product found. The path's own is -0.23 eV in r²SCAN+rVV10.", "r²SCAN+rVV10": -0.74, "HSE06-D3(BJ)": -0.67, "rev-vdW-DF2": -0.74, "RPBE": -0.83}, {"member": "H₂O", "note": "Its own record lists a doubt. It's to the lowest product found. The path's own is +0.03 eV in r²SCAN+rVV10.", "r²SCAN+rVV10": -0.45, "HSE06-D3(BJ)": -0.42, "rev-vdW-DF2": -0.47, "RPBE": -0.46}], "agreement": {"margin": 0.03, "all methods but RPBE": {"on_each_member's_sign": {"agree": 3, "disagree": 0}, "on_each_pair's_order": {"agree": 3, "disagree": 0}}, "all methods": {"on_each_member's_sign": {"agree": 3, "disagree": 0}, "on_each_pair's_order": {"agree": 3, "disagree": 0}}, "HSE06-D3(BJ) against r²SCAN+rVV10": {"on_each_member's_sign": {"agree": 3, "disagree": 0}, "on_each_pair's_order": {"agree": 3, "disagree": 0}, "mean_difference": 0.0233, "mean_absolute_difference_as_percent_of_the_mean_size": 9.2, "mean_absolute_difference_in_changes_between_members_as_percent_of_their_mean_size": 19.6}, "rev-vdW-DF2 against r²SCAN+rVV10": {"on_each_member's_sign": {"agree": 3, "disagree": 0}, "on_each_pair's_order": {"agree": 3, "disagree": 0}, "mean_difference": -0.0233, "mean_absolute_difference_as_percent_of_the_mean_size": 4.9, "mean_absolute_difference_in_changes_between_members_as_percent_of_their_mean_size": 9.8}, "RPBE against r²SCAN+rVV10": {"on_each_member's_sign": {"agree": 3, "disagree": 0}, "on_each_pair's_order": {"agree": 3, "disagree": 0}, "mean_difference": -0.0533, "mean_absolute_difference_as_percent_of_the_mean_size": 11.3, "mean_absolute_difference_in_changes_between_members_as_percent_of_their_mean_size": 15.7}}}]}